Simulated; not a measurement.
{"material": "amorphous Al₈₀Sc₂₀ oxynitride with 35% N", "nominal_atomic_percent": {"Al": 35.14, "N": 19.63, "O": 36.45, "Sc": 8.79}, "how_its_cells_were_made": "The learned potential PET-MAD-S 1.6 cooled 6 melts of about 99 atoms (starting temperature 3400 to 3900 K) at 75 to 86 K/ps, with its pressure corrected to DFT's, to 45% of their starting temperature, and then to 300 K in a few ps. VASP, in r²SCAN+rVV10 without spin, then relaxed each glass's atoms and volume at 0 K. Springs kept the hot anions from pairing. So fast a quench leaves more disorder than a real glass has, and the composition may really crystallise or unmix.", "cell": "Number 1 of 6. One cell's values scatter about the glass's.", "atoms_in_the_cell": {"Al": 35, "N": 20, "O": 36, "Sc": 9}, "structure": {"method": "A learned potential's quench, last relaxed in r²SCAN+rVV10 by our DFT code.", "cubic_cell_side_angstrom": 10.467, "positions_angstrom": {"Al": [[8.62, 7.69, 7.24], [6.07, 5.58, 2.07], [6.47, 8.08, 8.75], [8.41, 6.67, 0.25], [9.56, 9.41, 0.7], [4.08, 7.39, 6.38], [0.17, 1.39, 0.37], [6.53, 8.73, 1.21], [6.6, 1.59, 4.18], [3.34, 2.33, 10.39], [1.63, 5.34, 7.92], [8.9, 0.32, 2.86], [10.09, 4.57, 5.9], [9.66, 8.93, 5.17], [3.19, 4.6, 2.7], [6.71, 8.7, 5.51], [8.93, 2.51, 8.31], [4.94, 5.44, 8.12], [10.1, 10.29, 7.92], [7.1, 0.35, 6.95], [1.81, 10.23, 9.37], [4.92, 6.46, 4.16], [4.86, 2.43, 7.42], [0.74, 7.15, 10.21], [5.18, 2.55, 1.72], [3.19, 8.01, 8.85], [3.68, 7.8, 1.67], [6.99, 4.15, 10.21], [3.59, 4.25, 5.8], [1.09, 7.71, 6.25], [6.72, 4.34, 5.64], [5.13, 0.22, 9.48], [3.47, 1.83, 4.25], [0.84, 3.2, 3.22], [8.13, 6.19, 4.38]], "N": [[10.1, 8.68, 6.99], [4.26, 6.14, 2.46], [1.56, 5.95, 0.89], [6.48, 5.42, 4.05], [3.61, 3.55, 1.25], [8.23, 7.76, 5.29], [9.84, 7.64, 0.86], [6.58, 3.81, 1.54], [5.06, 1.5, 3.25], [9.83, 0.07, 4.4], [1.34, 0.55, 7.66], [8.75, 0.96, 7.31], [3.66, 9.86, 8.86], [3.23, 6.12, 8.33], [2.66, 8.34, 6.85], [5.24, 4.17, 6.8], [10.15, 10.36, 9.77], [6.89, 6.96, 1.17], [5.12, 8.09, 4.97], [6.66, 0.02, 5.13]], "O": [[10.37, 0.22, 1.82], [3.86, 1.86, 6.05], [9.26, 5.67, 3.14], [7.13, 9.01, 7.33], [5.01, 8.99, 2.05], [10.22, 2.59, 9.54], [3.92, 7.45, 10.44], [3.72, 5.97, 5.38], [8.01, 7.17, 8.88], [1.59, 8.46, 9.52], [7.99, 9.72, 1.73], [3.67, 3.66, 4.16], [2.11, 3.99, 6.72], [3.07, 10.39, 4.56], [3.62, 2.39, 8.65], [0.64, 8.1, 4.5], [1.94, 1.23, 0.03], [8.65, 4.89, 0.29], [5.82, 1.01, 7.95], [1.52, 4.83, 3.25], [5.52, 5.0, 9.68], [2.18, 8.48, 2.36], [7.22, 2.68, 5.42], [8.37, 5.14, 5.89], [6.29, 9.35, 9.96], [8.08, 1.84, 3.13], [10.38, 2.97, 1.65], [4.93, 1.44, 0.29], [1.82, 1.79, 3.49], [1.91, 4.05, 9.39], [0.24, 5.95, 8.97], [10.08, 3.43, 4.48], [10.02, 3.26, 7.07], [5.47, 7.11, 7.64], [0.62, 5.97, 6.39], [7.48, 3.17, 8.89]], "Sc": [[3.37, 5.4, 10.42], [3.07, 10.38, 6.84], [0.28, 4.45, 10.46], [4.84, 9.88, 3.83], [1.37, 10.05, 3.45], [9.22, 1.79, 5.43], [0.68, 6.7, 2.58], [1.52, 2.55, 8.03], [8.53, 3.85, 2.36]]}}, "density": {"method": "The volume that VASP's r²SCAN+rVV10 gave after the learned potential's quench.", "known_error": "It was 4% from the measured density (root mean square) in 45 oxide glasses and dense films.", "g_per_cm3": 3.19}, "thermal_conductivity": {"method": "Calculated by the harmonic theory of Allen and Feldman, in r²SCAN+rVV10 without spin, by our plane-wave PAW DFT code. That relaxed the cell's atoms again at its volume, to 0.003 eV/Å, and found its force constants by perturbation theory, at 500 eV and Γ. They were interpolated to 4×4×4 wavevectors, with the long-ranged forces of the Born charges. A mode's diffusivity sums its couplings to the others by the heat flux, and we gave that sum's delta function a Gaussian's standard deviation of 1.5 meV, which is four spacings of the lower half of the modes. The modes have Bose–Einstein statistics, and the structure is frozen at every temperature. Anharmonicity, the long free paths of sound waves, any electrons' heat and a film's interfaces are left out.", "known_error": "It usually reads low, and it failed its check on films. For about 55 bulk oxide glasses at room temperature, it gave a median 0.8 of the measured value, and 0.65 to 1.1 for eight in ten. About a quarter of those were measured as diffusivities, which we multiplied by our own heat capacities. For 19 oxide and nitride films the median was 0.8 too, but that range was 0.5 to 1.6, and it predicted the changes between one laboratory's films no better than assuming none. In–Zn and In–Ga–Zn oxides read 0.45 to 0.75, and no oxide of Hf or Zr could be checked. Other temperatures are nearly unchecked, and the cold values can be much lower still, as Si₃N₄'s was at 100 K.", "cautions": ["Some of these results are doubtful; see the notes after them."], "at_300_k_w_per_m_k": 1.39, "along_x_y_and_z_at_300_k_w_per_m_k": [1.29, 1.55, 1.33], "by_temperature_w_per_m_k": {"100 K": 0.55, "150 K": 0.861, "200 K": 1.09, "250 K": 1.27, "300 K": 1.39, "400 K": 1.55, "500 K": 1.64, "600 K": 1.7}, "notes_on_the_results": {"cautions": ["In this cell, halving or doubling the Gaussian changes the value at 100 K by 13%."]}}, "dielectric_response": {"method": "Perturbation theory in r²SCAN+rVV10 by our DFT code, on a shifted 2×2×2 mesh, with the ions' part from the harmonic modes at Γ. One soft mode can dominate that part in a cell.", "known_error": "These weren't themselves checked against measurements. In 356 oxide cells both constants were a median 2% above those of a method in VASP, whose static constant erred by about 25% against measured oxides. That one was 1.6 to 1.8 times too high for five of nine films with much La or Zr, and only 0.4 to 0.6 of the four highest measured constants, those of Nb₂O₅, SrTa₂O₆, LaLuO₃ and a bismuth borate.", "electronic_dielectric_constant": 3.7, "static_dielectric_constant": 11.2, "mean_born_charges_e": {"Al": 2.66, "N": -2.43, "O": -2.1, "Sc": 3.45}}, "run_times": ["r²SCAN+rVV10 relaxation, perturbation theory with a field and Allen–Feldman sums in our DFT code (100 atoms): 339 s on 16 vCPUs (AMD EPYC)."]}